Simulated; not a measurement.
{"formula": "Pd2CuAl", "space_group": "P4/mmm", "property": "relaxed structure and formation energy", "method": {"name": "r²SCAN", "program": "dft", "known_error": "On alloys and other crystals with few anions or none in our tests, it missed measured formation enthalpies by 0.05 eV per atom and volumes by 1.5% on average. Its competing phases and elements may have used any of our builds. Put on one zero, their energies agreed within 0.13 meV per atom in nine of ten, but about one magnetic run in fifty ended in another state."}, "notes": ["A learned potential took the relaxation's first steps, and DFT finished it. No distortion of lower symmetry was looked for, except any that an order of spins or orbitals brings, so the crystal may be unstable against one.", "The hull is built from a list of measured and predicted phases of these elements, in the same method. Most of those were relaxed by a learned potential and then loosely by DFT, which in a few left the potential's cell as it was.", "In our tests the cohesive energies of 22 transition metals missed by 0.4 eV per atom on average, and a compound carries its elements' errors in proportion.", "The states at the Fermi level are averaged over about 0.1 eV.", "The formation energy is relative to fcc Pd (ferromagnetic in r²SCAN, unlike the real metal; the moments lower that metal by about 10 meV per Pd atom), fcc Cu and fcc Al."], "structure": {"cell": {"a": 3.977, "c": 3.433}, "sites": [["Pd", "2e", 0, 0.5, 0.5], ["Cu", "1a", 0, 0, 0], ["Al", "1c", 0.5, 0.5, 0]], "relaxed_in": "r²SCAN", "before_relaxation": {"source": "a calculated one from the Open Quantum Materials Database", "space_group": "P4/mmm", "cell": {"a": 4.007, "c": 3.49}, "sites": [["Pd", "2e", 0, 0.5, 0.5], ["Cu", "1a", 0, 0, 0], ["Al", "1c", 0.5, 0.5, 0]]}}, "values": {"formation_energy_eV_per_atom": -0.622, "energy_above_hull_meV_per_atom": 18, "cohesive_energy_eV_per_atom": 4.54, "band_gap_eV": 0.0, "states_at_fermi_level_per_eV_per_atom": 0.18, "unenhanced_sommerfeld_coefficient_mJ_per_K2_per_mol_of_atoms": 0.43, "density_g_per_cm3": 9.28, "volume_Å3_per_atom": 13.58, "magnetic_order": "none", "dimensions_of_bonding": 3, "is_polar": false, "nearest_neighbours_Å": {"Pd–Al": 2.63, "Pd–Cu": 2.63}, "neighbours": {"Pd": "4 Cu at 2.63 Å, 4 Al at 2.63 Å and 4 Pd at 2.81 Å [cuboctahedron]", "Cu": "8 Pd at 2.63 Å and 4 Al at 2.81 Å [cuboctahedron]", "Al": "8 Pd at 2.63 Å and 4 Cu at 2.81 Å [cuboctahedron]"}, "shortest_distances_of_other_pairs_Å": {"Cu–Cu": 3.43, "Al–Al": 3.43}, "lowest_mixture_of_other_formulas": [{"formula": "Pd2Al", "space_group": "Pnma", "share_of_atoms": 0.75, "formation_energy_eV_per_atom": -0.828, "structure_is_from": "the Materials Project"}, {"formula": "Cu", "share_of_atoms": 0.25}], "energy_above_that_mixture_meV_per_atom": 0}, "notes_on_the_results": {"notes": ["The crystal lies 18 meV per atom above another structure of this formula, one from OQMD in space group I4/mmm. That structure has a formation energy of −0.640 eV per atom and 13.6 Å³ per atom, and is listed with 4 atoms in its primitive cell. On its own mesh of k-points, that structure's gap is zero in r²SCAN.", "No lower state came from starting with parallel spins.", "Its electrons could fill whole bands, but these overlap the next by at least 1.88 eV."]}, "run_times": {"relaxation_and_ground_state": ["The learned potential PET-MAD, first guess at the structure, which DFT may not use (4 atoms): 10 s on 4 vCPUs (AMD EPYC).", "r²SCAN single point, 4 runs (4 atoms): from 5 s to 17 s (both of those: 588 k-points, spin-polarised, light settings) on 4 vCPUs, summing to 36 s.", "r²SCAN relaxation (4 atoms, 686 k-points, 6 steps): 18 s on 4 vCPUs (Intel Xeon).", "r²SCAN relaxation (4 atoms, 3,744 k-points, 7 steps): 18 s on 16 vCPUs (Intel Xeon).", "r²SCAN single point with band energies (4 atoms, 784 k-points, bands at 354 k-points): 7 s on 4 vCPUs (AMD EPYC).", "Together these used 9.5 vCPU-minutes."]}}